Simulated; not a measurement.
{"formula": "InNbO4", "space_group": "Pnc2", "property": "spin–orbit splittings at the band edges", "method": {"name": "r²SCAN with spin–orbit coupling", "program": "dft", "known_error": "In our tests on 11 semiconductors with no atom heavier than tellurium, r²SCAN's split-off energies were typically 5% under the measured ones (in Carrier and Wei, arXiv:cond-mat/0403409), while its gaps are usually too narrow, and its spin splittings have had only one test against measurement (Sakano et al., arXiv:1205.3005)."}, "notes": ["The bands, and so the gap, were made self-consistent with spin–orbit coupling, with no atom moved.", "Coordinates of k are in the reciprocal axes of the conventional cell.", "The remaining notes are on the crystal's structure and ground state.", "In a wide-gap oxide of Ti, V, Nb, Ta, Mo or W, the gap in r²SCAN is typically 0 to 15% below the measured edge of absorption, by our tests."], "caution": "The crystal's structure or ground state is in some doubt; see the notes after the results.", "values": {"r²SCAN_gap_without_the_coupling_eV": 3.83, "r²SCAN_gap_with_the_coupling_eV": 3.8, "valence_top_at": "near k = (0.23, 0, 0)", "conduction_bottom_at": "near k = (0.21, 0.25, 0)", "valence_spin_splitting_meV": 6, "conduction_spin_splitting_meV": 64}, "structure": {"cell": {"a": 5.2, "b": 4.831, "c": 5.808}, "sites": [["In", "2a", 0, 0, 0], ["Nb", "2b", 0.5, 0, 0.3729], ["O", "4c", 0.1947, 0.2097, 0.2873], ["O", "4c", 0.3434, 0.7424, 0.5695]], "relaxed_in": "r²SCAN", "starting_structure": "a guess, made by putting other elements into a known structure and scaling its cell"}, "ground_state": {"method": "r²SCAN", "program": "dft", "energy_above_hull_meV_per_atom": 24, "magnetic_order": "none"}, "notes_on_the_results": {"notes": ["Without the coupling, neither edge is a threefold level that lies clear of the other bands, so no split-off energy is given.", "Spins at the valence edge: the band's two branches lie 6.0 meV apart. The edge is a valley away from the k-points at which time reversal makes them meet, so it has no linear coefficient.", "Spins at the conduction edge: the band's two branches lie 64 meV apart. The edge is a valley away from the k-points at which time reversal makes them meet, so it has no linear coefficient.", "The remaining notes are on the crystal's structure and ground state.", "The crystal lies 24 meV per atom above another structure of this formula, a measured one (COD 1524100) in space group P2/c."]}, "run_times": {"this_property": ["r²SCAN+SOC single point with band energies (12 atoms, 72 k-points, with a search for the band edges over many further k-points): 18 s on 16 vCPUs (AMD EPYC)."]}}